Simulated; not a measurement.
{"material": "amorphous SiO₂/largely crystalline HfO₂ with an oxide layer of 50% Lu and 50% Ti", "family": "dipole layers between amorphous silica and largely crystalline hafnia", "design": {"dopant": "Lu", "codopant": "Ti", "share": 50}, "added_cations_1e14_per_cm2": {"Lu": 3.63, "Ti": 3.63}, "method": "Learned potentials made this structure. NEP89 quenched the two films, and PET-MAD relaxed them, and then, with every mass set to 25 u, melted the middle of the stack at 5000 K, held it at 3200 K for 4.5 ps, cooled it to 1400 K in 9 ps and then to 100 K, and relaxed it. r²SCAN at 500 eV (PAW, Γ point, dipole correction) then relaxed it for up to 12 steps, towards 0.12 eV/Å. Atoms tagged 0 stayed where the potentials put them, and those tagged 2 moved as one body. The undoped stacks' and crystalline oxides' values were calculated beforehand in the DFT code, with the same PAW files. A threshold shift is the vacuum step of a blank, which is the same stack with a layer of HfO₂, less this stack's.", "check_against_measurements": "This method missed its check: for six elements, differences between mean shifts were 0.32 V off, where 0.25 was allowed and predicting no change gives 0.44. That supports a large change's direction, and not its size. The other quantities are unchecked. No measured shift was compared for Lu. Measured with Ti alone, in other stacks: about +0.25 V for 1 nm of its oxide (Maeng et al., Applied Physics Letters 96, 082905, 2010).", "limits": "There is no silicon channel, gate metal or fixed charge, and the layer was put at the interface by hand. The potentials have no explicit long-range electrostatics. PET-MAD's energies favour large dipoles more than r²SCAN's do, so it probably exaggerates differences between layers. The slab's free faces can set its gap. The melt's height is fixed by an assumed volume for each oxide, which the added thickness mostly repeats.", "note": "This is one small glass. Its step scatters from glass to glass by 0.6 to 1.2 V, depending on the layer, so only the mean of many is a prediction. A state's shares are as the DFT code divides it among the atoms, and another division would give other shares.", "zero_of_the_shifts": "The blank only adds HfO₂ to HfO₂, which should shift nothing, yet its vacuum step lies 0.26 ± 0.05 V from that of the stack with no layer, for an unknown cause. So the zero of these shifts is unsure by about that much, and those from the blank were mostly more negative than the measured ones. This layer's mean shift is negative from the blank and positive from the stack with no layer, so the calculation doesn't show which way it moves a threshold.", "threshold_shift_of_all_cells_V": {"mean": -0.128, "standard_error": 0.069, "cells": 127, "mean_from_the_stack_with_no_layer": 0.135}, "r2SCAN": {"vacuum_step_hafnia_less_silica_eV": -2.176, "slab_gap_eV": 3.183, "highest_filled_state_shares": {"Si": 0.03, "O": 0.9, "Hf": 0.0, "Ti": 0.0, "Lu": 0.06}, "lowest_empty_state_shares": {"Si": 0.0, "O": 0.22, "Hf": 0.05, "Ti": 0.73, "Lu": 0.01}, "threshold_shift_V": 0.392, "largest_force_left_eV_per_angstrom": 0.589, "dopants": {"Lu": {"effective_coordination_number": 4.94, "oxygen_bond_angstrom": 2.174, "share_of_its_oxygens_on_Si": 0.44, "share_of_its_oxygens_on_Hf": 0.44}, "Ti": {"effective_coordination_number": 5.05, "oxygen_bond_angstrom": 1.922, "share_of_its_oxygens_on_Si": 0.1, "share_of_its_oxygens_on_Hf": 0.75}}, "Si_O_Si_bridges": 43, "oxygens_on_one_Si": 10, "O_O_bonds": 0}, "structure_from_the_learned_potentials": {"cell_angstrom": [10.5, 10.5, 29.0], "elements": "Si Si Si O O Si O Si O O O O O Si O Si O Si O O O Si O O Si O O O O O Si Si Si O Si Si O Si O O O O Si O Si O O O O O Si Si O O O Si Si O O O Si O O Si O O O O O O O O O O Hf O Hf Hf Hf O O Hf O O O O O O Hf Hf O Hf Hf O O Hf Hf O O Hf Hf Hf O O O Hf O Hf O Hf Hf O O O O O Hf O O Hf O O O O O O O O O O Hf O O O O O Hf O O Hf O O O Hf Ti Ti O Lu O O Lu O O O O O Lu O O Ti Lu O O Ti O O", "tags": "0111111110000101010111011111001000110011111001111100000000010000100101112111222211211221122121221212212121112212111211221111212112112221212222211111111111111111111111", "positions_angstrom": [[6.223, 4.49, 6.61], [6.191, 4.236, 9.724], [8.505, 2.753, 10.768], [4.583, 4.273, 13.218], [10.428, 9.297, 11.191], [1.65, 5.437, 10.93], [0.918, 4.97, 9.563], [0.513, 6.097, 13.721], [0.974, 5.209, 12.436], [4.187, 0.811, 5.959], [7.568, 8.087, 6.061], [6.368, 3.982, 8.138], [7.666, 4.291, 5.862], [3.196, 7.813, 11.222], [9.73, 7.758, 7.542], [5.314, 4.366, 14.672], [4.166, 2.169, 8.153], [9.978, 8.965, 12.706], [9.373, 4.705, 7.796], [2.563, 8.511, 17.743], [9.938, 8.409, 17.634], [2.995, 0.956, 11.518], [4.89, 8.663, 6.414], [3.036, 0.303, 13.048], [6.979, 8.912, 12.025], [5.625, 5.712, 9.764], [7.817, 8.178, 15.967], [6.867, 10.031, 10.861], [3.679, 10.112, 8.253], [10.27, 10.38, 7.27], [7.42, 0.08, 9.462], [9.988, 9.17, 8.283], [6.169, 7.696, 6.87], [6.127, 0.39, 8.435], [5.815, 7.276, 9.879], [4.043, 3.759, 11.767], [9.416, 6.224, 5.512], [9.2, 7.764, 6.007], [9.914, 3.145, 10.115], [3.153, 4.885, 11.046], [4.331, 7.831, 10.083], [1.558, 0.852, 10.662], [1.231, 9.767, 10.37], [8.571, 9.499, 8.96], [10.389, 3.931, 8.809], [6.705, 7.533, 11.194], [8.03, 1.522, 9.819], [7.61, 4.075, 10.442], [2.619, 9.318, 11.047], [10.368, 10.144, 13.681], [9.216, 4.729, 6.166], [3.746, 9.859, 6.633], [6.428, 7.874, 8.493], [5.076, 3.48, 6.004], [2.205, 9.547, 6.092], [0.645, 10.102, 5.936], [0.906, 2.618, 6.267], [0.977, 9.071, 8.904], [0.717, 1.18, 5.464], [5.194, 3.371, 10.683], [3.995, 2.358, 6.533], [5.842, 6.102, 6.572], [2.51, 2.918, 6.141], [4.596, 0.791, 8.916], [4.276, 0.805, 10.497], [0.59, 2.769, 7.887], [10.373, 3.712, 5.59], [1.86, 7.016, 10.76], [10.183, 8.895, 5.241], [6.032, 9.315, 13.22], [3.048, 2.521, 11.994], [3.642, 7.59, 12.724], [9.768, 4.6, 21.937], [10.057, 5.67, 18.03], [8.025, 9.5, 17.599], [0.764, 0.493, 16.529], [1.019, 0.465, 22.23], [6.268, 8.374, 23.326], [2.764, 3.127, 23.329], [6.268, 9.848, 21.937], [4.416, 4.224, 16.028], [9.708, 1.902, 19.724], [6.267, 1.875, 21.744], [9.558, 0.44, 18.278], [4.519, 3.214, 19.648], [4.516, 1.831, 23.702], [1.018, 1.836, 23.702], [2.533, 3.408, 18.076], [6.354, 2.071, 19.679], [9.768, 3.129, 23.329], [2.769, 9.85, 21.943], [9.726, 7.222, 19.542], [6.265, 3.126, 23.328], [6.126, 8.6, 17.74], [1.018, 7.084, 23.702], [9.771, 8.378, 23.331], [4.637, 10.085, 18.202], [2.768, 1.878, 21.743], [8.114, 0.598, 16.142], [4.517, 0.464, 22.228], [4.515, 5.712, 22.222], [6.433, 1.791, 16.326], [6.271, 7.124, 21.74], [4.48, 5.95, 20.045], [8.014, 1.831, 23.7], [1.007, 9.942, 18.323], [8.419, 8.689, 12.684], [2.798, 2.046, 19.635], [8.019, 7.081, 23.696], [1.017, 5.717, 22.226], [6.177, 7.28, 19.518], [1.014, 4.278, 23.755], [10.348, 2.234, 14.899], [4.622, 0.721, 20.014], [6.397, 3.098, 14.692], [4.516, 4.272, 23.75], [8.334, 4.324, 17.97], [4.426, 7.633, 15.714], [9.774, 1.88, 21.745], [2.768, 8.376, 23.329], [9.67, 5.396, 14.36], [8.352, 3.086, 16.348], [4.919, 0.491, 16.266], [8.005, 0.834, 20.242], [8.016, 4.273, 23.751], [8.103, 3.246, 19.667], [9.77, 9.85, 21.942], [8.041, 8.441, 19.41], [2.263, 9.058, 15.168], [6.267, 4.598, 21.937], [2.761, 7.275, 19.566], [0.963, 8.412, 19.749], [4.519, 7.079, 23.695], [2.766, 7.127, 21.742], [9.778, 7.13, 21.743], [6.502, 0.631, 18.213], [8.016, 5.712, 22.224], [1.05, 5.884, 20.069], [2.764, 4.6, 21.94], [8.017, 0.462, 22.229], [4.52, 9.521, 23.754], [8.016, 9.522, 23.754], [1.02, 9.526, 23.759], [4.346, 4.556, 18.065], [6.341, 6.974, 16.214], [9.752, 1.651, 16.504], [6.265, 3.267, 17.83], [9.564, 6.857, 16.103], [0.988, 0.697, 20.028], [6.123, 5.794, 14.795], [1.396, 0.57, 14.501], [1.03, 3.268, 20.048], [8.583, 2.551, 12.341], [1.333, 6.412, 15.161], [5.685, 6.14, 17.845], [4.449, 8.499, 19.611], [4.183, 9.154, 13.972], [0.152, 7.589, 13.246], [7.844, 5.818, 16.729], [1.11, 4.482, 18.696], [8.687, 3.473, 14.163], [2.657, 5.889, 18.03], [10.154, 3.087, 17.977], [2.65, 7.604, 16.072], [2.803, 0.527, 18.275], [7.983, 5.96, 19.89]]}, "structure_after_r2SCAN": {"cell_angstrom": [10.5, 10.5, 29.0], "elements": "Si Si Si O O Si O Si O O O O O Si O Si O Si O O O Si O O Si O O O O O Si Si Si O Si Si O Si O O O O Si O Si O O O O O Si Si O O O Si Si O O O Si O O Si O O O O O O O O O O Hf O Hf Hf Hf O O Hf O O O O O O Hf Hf O Hf Hf O O Hf Hf O O Hf Hf Hf O O O Hf O Hf O Hf Hf O O O O O Hf O O Hf O O O O O O O O O O Hf O O O O O Hf O O Hf O O O Hf Ti Ti O Lu O O Lu O O O O O Lu O O Ti Lu O O Ti O O", "tags": "0111111110000101010111011111001000110011111001111100000000010000100101112111222211211221122121221212212121112212111211221111212112112221212222211111111111111111111111", "positions_angstrom": [[6.223, 4.49, 6.61], [6.29, 4.232, 9.728], [8.614, 2.585, 10.633], [4.464, 4.064, 13.007], [10.492, 9.035, 11.245], [1.648, 5.37, 10.78], [0.944, 5.048, 9.376], [0.37, 5.672, 13.46], [0.93, 4.882, 12.186], [4.187, 0.811, 5.959], [7.568, 8.087, 6.061], [6.368, 3.982, 8.138], [7.666, 4.291, 5.862], [3.223, 7.698, 11.168], [9.73, 7.758, 7.542], [5.189, 3.91, 14.434], [4.166, 2.169, 8.153], [9.846, 8.614, 12.661], [9.373, 4.705, 7.796], [2.319, 7.784, 17.349], [9.823, 7.886, 17.299], [2.956, 0.888, 11.445], [4.89, 8.663, 6.414], [3.062, 0.277, 12.98], [6.922, 9.267, 11.97], [6.033, 5.766, 10.012], [7.68, 7.696, 15.637], [7.08, 10.439, 10.883], [3.679, 10.112, 8.253], [10.27, 10.38, 7.27], [7.494, 0.173, 9.354], [9.988, 9.17, 8.283], [6.169, 7.696, 6.87], [6.127, 0.39, 8.435], [5.745, 7.312, 9.851], [3.974, 3.668, 11.523], [9.416, 6.224, 5.512], [9.2, 7.764, 6.007], [10.021, 3.237, 10.198], [3.166, 4.859, 10.826], [4.149, 7.459, 9.872], [1.466, 0.699, 10.735], [1.236, 9.612, 10.409], [8.571, 9.499, 8.96], [10.389, 3.931, 8.809], [6.296, 8.035, 11.143], [8.276, 1.583, 9.392], [7.633, 3.871, 10.526], [2.699, 9.223, 10.956], [10.338, 9.578, 13.807], [9.216, 4.729, 6.166], [3.746, 9.859, 6.633], [6.428, 7.874, 8.493], [5.076, 3.48, 6.004], [2.205, 9.547, 6.092], [0.645, 10.102, 5.936], [0.906, 2.618, 6.267], [0.977, 9.071, 8.904], [0.717, 1.18, 5.464], [5.167, 3.328, 10.492], [3.995, 2.358, 6.533], [5.842, 6.102, 6.572], [2.51, 2.918, 6.141], [4.596, 0.791, 8.916], [4.282, 0.735, 10.492], [0.59, 2.769, 7.887], [10.373, 3.712, 5.59], [1.796, 6.956, 10.935], [10.183, 8.895, 5.241], [6.101, 9.814, 13.213], [2.938, 2.476, 11.738], [3.814, 7.579, 12.626], [9.638, 3.919, 21.57], [9.978, 5.116, 17.684], [7.913, 8.95, 17.311], [0.704, 0.148, 16.323], [0.888, -0.216, 21.864], [6.137, 7.692, 22.96], [2.633, 2.446, 22.963], [6.137, 9.166, 21.571], [4.232, 3.74, 15.724], [9.568, 1.297, 19.372], [6.137, 1.194, 21.378], [9.417, -0.13, 17.919], [4.369, 2.548, 19.372], [4.385, 1.149, 23.336], [0.887, 1.154, 23.336], [2.427, 2.7, 17.714], [6.214, 1.439, 19.315], [9.637, 2.448, 22.963], [2.638, 9.169, 21.577], [9.642, 6.628, 19.195], [6.134, 2.445, 22.962], [6.056, 7.995, 17.488], [0.887, 6.402, 23.336], [9.64, 7.697, 22.965], [4.551, 9.439, 17.862], [2.638, 1.196, 21.377], [8.002, 0.054, 15.81], [4.387, -0.218, 21.862], [4.385, 5.031, 21.856], [6.317, 1.214, 15.946], [6.14, 6.443, 21.374], [4.382, 5.292, 19.7], [7.883, 1.15, 23.334], [0.871, 9.339, 17.937], [8.28, 8.63, 12.52], [2.666, 1.377, 19.271], [7.888, 6.4, 23.329], [0.886, 5.036, 21.86], [6.044, 6.63, 19.172], [0.883, 3.596, 23.389], [10.187, 1.797, 14.638], [4.523, 0.042, 19.655], [6.214, 2.603, 14.385], [4.386, 3.591, 23.384], [8.252, 3.847, 17.709], [4.441, 7.311, 15.436], [9.643, 1.199, 21.379], [2.638, 7.695, 22.963], [9.644, 4.837, 14.148], [8.152, 2.545, 16.087], [4.793, -0.127, 15.889], [7.876, 0.177, 19.87], [7.885, 3.592, 23.385], [7.942, 2.6, 19.288], [9.64, 9.169, 21.576], [7.95, 7.79, 19.09], [2.298, 8.831, 14.892], [6.136, 3.916, 21.571], [2.603, 6.617, 19.213], [0.845, 7.789, 19.416], [4.388, 6.398, 23.329], [2.636, 6.446, 21.376], [9.648, 6.448, 21.377], [6.374, 0.026, 17.828], [7.886, 5.031, 21.858], [0.889, 5.239, 19.744], [2.634, 3.919, 21.574], [7.887, -0.219, 21.863], [4.389, 8.839, 23.388], [7.886, 8.841, 23.388], [0.889, 8.845, 23.393], [4.223, 3.905, 17.782], [6.216, 6.487, 15.937], [9.569, 1.139, 16.211], [6.012, 2.609, 17.478], [9.428, 6.398, 15.752], [0.849, 0.05, 19.655], [6.084, 5.275, 14.573], [1.313, 0.306, 14.311], [0.936, 2.618, 19.71], [8.634, 2.038, 12.137], [1.279, 6.077, 14.792], [5.517, 5.543, 17.5], [4.278, 7.833, 19.216], [4.311, 9.173, 13.928], [-0.307, 7.08, 13.108], [7.759, 5.355, 16.49], [1.014, 3.843, 18.35], [8.528, 3.025, 13.92], [2.499, 5.141, 17.817], [10.02, 2.552, 17.668], [2.61, 7.267, 15.581], [2.711, -0.191, 17.944], [7.853, 5.276, 19.494]]}, "run_times": ["melt and quench of 2 cells with the learned potential PET-MAD, 64 runs (166 atoms): 2,174 to 5,168 s each on 4 vCPUs (AMD EPYC, Intel Xeon).", "r²SCAN relaxation, 128 runs (166 atoms): 127 to 1,199 s each on 16 vCPUs (AMD EPYC, Intel Xeon).", "HSE06 single point, 3 runs (166 atoms): 508 to 997 s each on 16 vCPUs (AMD EPYC, Intel Xeon)."]}